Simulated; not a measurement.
{"material": "Pm-3m SrTl(111) on R-3m Bi₃Se₄(0001)", "family": "joints between two conductors", "design": {"substrate": "Bi3Se4", "film": "SrTl", "fit": 1}, "method": "One abrupt interface between two stoichiometric slabs in vacuum, at 0 K, with the film strained to the substrate. Indices are on the axes of each space group's standard setting. Each crystal was relaxed beforehand in r²SCAN+rVV10 in VASP. The learned potential PET-MAD ranked its faces and endings, and with D3 chose the arrangement, and but for magnetic metals and some other magnets set the film's thinning and inner displacements and each slab's far face, which DFT holds as they are. r²SCAN+rVV10 in our DFT code (PAW, 480 eV, dipole correction) relaxed up to 6 Å on each side of the interface, and the same atoms of each slab alone, for up to three pairs of endings. The values are those of the pair with the highest work of separation less the cost of its two cuts, which is the potential's. A further search with PET-MAD and D3 then tried the pairs of endings for which the first had kept no abrupt placing, and kept the lowest abrupt one or, failing that, the lowest that reacts. Its best pair of endings was relaxed in the same way, with its next if that was within 0.5 J/m², unless the potential put them over 1.5 J/m² behind the first search's best. They're ranked against single points of the first search's leading pair on that build, whose relaxed bare substrate they use where they share it. In that ranking the cuts' costs are from the bare slabs' DFT energies. Any lead of under 0.4 J/m² then counts as a tie, as does one against a further pair that rests on the cost of a slab whose two faces are unlike.", "check_against_measurements": {"summary": "The works were compared with published values for 30 pairs. The 6 pairs of solid elements, whose values rest on estimated surface energies, were 0.27 J/m² off (root mean square), but the 24 of a metal on a carbide, nitride or boride, mostly measured as liquid drops and then raised by 28% (the median by which the solid metals' calculated surface energies exceed their liquids' measured surface tensions), were 1.3 J/m² too high on average, and their differences hardly beat predicting none (1.15 against 1.26 J/m²). The work functions of 41 faces, nearly all of elements, were 0.31 eV off, and 0.11 eV too low on average. Works between other compounds, and the distance, are unchecked. About a fifth of the library was added after this comparison: most of its magnets, ordered alloys and semimetals, every crystal of over 24 atoms, and those with Pr, Nd or a noble gas.", "properties": {"work of separation": {"bar": "missed, with an error in a change of 1.18 J/m², against a bar of 0.45 and 1.44 for predicting no change", "least_change_taken_as_resolved": "1.45 J/m²"}, "contact potential": {"bar": "missed, with an error in a change of 0.41 eV, against a bar of 0.30 and 0.82 for predicting no change", "least_change_taken_as_resolved": "0.45 eV"}}}, "warnings": ["Nothing tests how far the two crystals would react in time, or whether this interface could be grown. Other faces, endings or oxygen contents can give very different values."], "caution": "Some of these results are doubtful; see the notes after them.", "substrate": {"formula": "Bi3Se4", "space_group": "R-3m", "lattice_lengths_A": [4.327, 4.327, 37.874], "face": "(0001)", "cells_in_the_ending": 1, "outer_planes_before_relaxing": "Se, Bi at 1.4 Å", "on_the_relaxed_bare_face": "each element's outermost atom lies at a depth of 0.0 Å for Se and 1.4 Å for Bi", "bare_work_function_eV": 4.7}, "film": {"formula": "SrTl", "space_group": "Pm-3m", "lattice_lengths_A": [4.033, 4.033, 4.033], "face": "(111)", "cells_in_the_ending": 1, "outer_planes_before_relaxing": "Sr, Tl at 1.2 Å, Sr at 2.3 Å", "on_the_relaxed_bare_face": "each element's outermost atom lies at a depth of 0.0 Å for Sr and 1.1 Å for Tl", "note": "The lattice lengths are the unstrained crystal's, and the bare levels the strained film's.", "bare_work_function_eV": 2.51}, "fit": "4 cells of SrTl(111) on 7 of Bi₃Se₄(0001), with [1-10] along [41-50], in 113.5 Å² and 89 atoms; the film is strained by +0.4% and +0.4% in the plane and +0.1% along its normal", "values": {"work_of_separation_J_per_m2": 1.84, "shortest_distance_across_A": 2.77, "contact_potential_eV": -2.19}, "standard_errors": {}, "definitions": {"work_of_separation_J_per_m2": "The energy to part the interface into two relaxed slabs, with the film still strained.", "shortest_distance_across_A": "The shortest distance between an atom of the substrate and one of the film.", "contact_potential_eV": "The film's work function less the substrate's, on the bare faces that join."}, "search": ["the learned potential PET-MAD, with D3's dispersion, relaxed 32 placings of 2 pairs of endings in its first search and 32 more in its further one, and has a work of separation of 1.85 J/m² for the reported placing", "Bi₃Se₄ ends, before relaxing and in one cell of its face, in Se, Bi at 1.4 Å", "SrTl ends, before relaxing and in one cell of its face, in Sr, Tl at 1.2 Å, Sr at 2.3 Å"], "other_endings": ["in the same functional, on the earlier build, with SrTl ending in Tl, Sr at 1.2 Å, Tl at 2.3 Å, which ranks 0.83 J/m² behind: contact potential −1.16 eV and work of separation 1.01 J/m², with a bare work function of 3.53 eV for SrTl and Tl–Se nearest across (its joined cell's furthest atom, of Bi, moved 1.56 Å; less sure, for a rearranged joined cell and the start of a reaction or of mixing)"], "bonding": "shortest distance across 2.77 Å (Tl–Se, the film's atom first); contacts within 1.17 times their covalent radii and 0.7 Å of both atoms' shortest: Tl–Se 2.6 per nm² at 2.77–2.90 Å, Sr–Se 17.6 per nm² at 2.97–3.61 Å, Sr–Bi 3.5 per nm² at 3.58–3.67 Å", "structure": {"cell_A": [[-2.164, 11.242, 0.0], [-8.654, -7.495, 0.0], [0.0, 0.0, 35.84]], "symbols": "Se Bi Se Bi Se Bi Se Se Bi Se Bi Se Bi Se Se Bi Se Bi Se Bi Se Se Bi Se Bi Se Bi Se Se Bi Se Bi Se Bi Se Se Bi Se Bi Se Bi Se Se Bi Se Bi Se Bi Se Tl Sr Tl Sr Tl Sr Tl Sr Tl Sr Tl Sr Tl Sr Tl Sr Tl Sr Tl Sr Tl Sr Tl Sr Tl Sr Tl Sr Tl Sr Tl Sr Tl Sr Tl Sr Tl Sr Tl Sr", "substrate_atoms": 49, "positions_from_the_learned_potential_A": [[-4.33, 0.0, 6.52], [-6.49, -1.25, 7.92], [-4.33, -2.5, 9.9], [-6.49, -3.75, 11.53], [-6.48, -1.24, 13.03], [-4.82, -2.81, 15.64], [-7.02, -2.42, 18.36], [-6.49, 3.75, 6.52], [-8.65, 2.5, 7.92], [-6.49, 1.25, 9.9], [-8.65, -0.0, 11.53], [-8.61, 2.52, 13.01], [-6.61, 1.58, 14.92], [-8.91, 0.26, 15.9], [-2.17, 3.75, 6.52], [-4.33, 2.5, 7.92], [-2.16, 1.25, 9.9], [-4.33, -0.0, 11.53], [-4.3, 2.48, 13.05], [-2.35, 1.3, 15.72], [-4.65, -0.05, 16.66], [-4.33, 7.5, 6.52], [-6.49, 6.25, 7.92], [-4.33, 5.0, 9.9], [-6.49, 3.75, 11.53], [-6.5, 6.25, 13.12], [-4.09, 7.63, 15.84], [-6.3, 3.82, 18.68], [-6.49, -3.75, 6.52], [-8.65, -5.0, 7.92], [-8.65, 5.0, 9.9], [0.0, 0.0, 11.53], [-8.69, -5.02, 13.08], [-6.45, 4.64, 15.95], [-10.06, 2.73, 18.31], [-8.66, 0.0, 6.52], [-2.16, 6.25, 7.92], [-8.65, -2.5, 9.9], [-2.16, 3.75, 11.53], [-2.16, 6.2, 13.03], [-8.79, -2.39, 16.14], [-1.47, 2.07, 18.3], [-0.0, 0.0, 6.52], [-2.16, -1.25, 7.92], [-2.16, 8.74, 9.9], [-4.33, 7.49, 11.53], [-2.14, -1.23, 13.07], [-2.46, 10.26, 15.66], [-3.87, 7.24, 18.64], [-3.73, 4.36, 29.32], [-2.65, 7.48, 28.51], [-9.14, -2.52, 27.56], [-3.74, 4.35, 26.01], [-2.66, 7.48, 24.86], [-9.17, -2.5, 23.79], [-3.94, 4.43, 22.55], [-2.61, 7.5, 21.36], [-9.22, -2.39, 20.24], [-3.39, 4.41, 17.78], [-2.65, -1.26, 29.32], [-1.57, 1.86, 28.51], [-10.22, 3.11, 27.56], [-2.66, -1.27, 26.01], [-1.58, 1.86, 24.86], [-10.24, 3.07, 24.05], [-2.68, -1.19, 22.38], [-1.77, 2.07, 21.34], [-10.38, 3.27, 21.0], [-2.4, -1.01, 18.64], [-8.06, 0.61, 29.32], [-6.98, 3.73, 28.51], [-4.82, 1.23, 27.56], [-8.07, 0.6, 26.01], [-6.99, 3.73, 24.86], [-4.82, 1.21, 23.92], [-7.95, 0.46, 22.32], [-7.05, 3.62, 21.53], [-4.86, 1.09, 20.61], [-7.6, 0.82, 18.52], [-6.97, -5.01, 29.32], [-5.9, -1.89, 28.51], [-5.9, 6.85, 27.56], [-6.99, -5.02, 26.01], [-5.9, -1.89, 24.86], [-5.94, 6.9, 23.83], [-7.21, -5.07, 22.47], [-5.92, -2.1, 21.22], [-5.93, 6.55, 20.49], [-6.87, -5.6, 18.27]], "relaxed_positions_A": [[-4.33, 0.0, 6.52], [-6.49, -1.25, 7.92], [-4.33, -2.5, 9.9], [-6.49, -3.75, 11.53], [-6.49, -1.25, 13.04], [-4.83, -2.93, 15.6], [-7.33, -2.36, 18.44], [-6.49, 3.75, 6.52], [-8.65, 2.5, 7.92], [-6.49, 1.25, 9.9], [-8.65, 0.0, 11.53], [-8.58, 2.52, 13.06], [-6.61, 1.48, 14.89], [-8.9, 0.2, 15.92], [-2.17, 3.75, 6.52], [-4.33, 2.5, 7.92], [-2.16, 1.25, 9.9], [-4.33, 0.0, 11.53], [-4.31, 2.5, 13.06], [-2.43, 1.15, 15.74], [-4.68, -0.21, 16.74], [-4.33, 7.5, 6.52], [-6.49, 6.25, 7.92], [-4.33, 5.0, 9.9], [-6.49, 3.75, 11.53], [-6.48, 6.26, 13.15], [-4.12, 7.49, 15.81], [-6.28, 3.85, 18.63], [-6.49, -3.75, 6.52], [-8.65, -5.0, 7.92], [-8.65, 5.0, 9.9], [0.0, 0.0, 11.53], [-8.68, -4.99, 13.1], [-6.47, 4.57, 15.9], [-10.02, 2.84, 18.18], [-8.66, 0.0, 6.52], [-2.16, 6.25, 7.92], [-8.65, -2.5, 9.9], [-2.16, 3.75, 11.53], [-2.16, 6.21, 13.05], [-8.74, -2.46, 15.96], [-1.5, 2.02, 18.28], [-0.0, 0.0, 6.52], [-2.16, -1.25, 7.92], [-2.16, 8.74, 9.9], [-4.33, 7.49, 11.53], [-2.13, -1.21, 13.09], [-2.5, 10.15, 15.58], [-3.64, 7.23, 18.6], [-3.73, 4.36, 29.31], [-2.66, 7.48, 28.51], [-9.15, -2.52, 27.56], [-3.75, 4.35, 26.01], [-2.66, 7.48, 24.86], [-9.16, -2.5, 23.85], [-3.96, 4.33, 22.54], [-2.64, 7.47, 21.42], [-9.19, -2.44, 20.54], [-3.34, 4.37, 17.73], [-2.65, -1.26, 29.31], [-1.58, 1.86, 28.51], [-10.23, 3.1, 27.56], [-2.66, -1.27, 26.01], [-1.58, 1.86, 24.86], [-10.25, 3.07, 24.0], [-2.71, -1.26, 22.35], [-1.69, 2.0, 21.36], [-10.31, 3.19, 20.91], [-2.36, -1.07, 18.64], [-8.06, 0.61, 29.31], [-6.98, 3.73, 28.51], [-4.82, 1.23, 27.56], [-8.07, 0.6, 26.01], [-6.99, 3.73, 24.86], [-4.84, 1.2, 23.89], [-7.99, 0.51, 22.32], [-7.06, 3.75, 21.49], [-4.83, 1.21, 20.59], [-7.63, 0.89, 18.51], [-6.98, -5.01, 29.31], [-5.9, -1.89, 28.51], [-5.9, 6.85, 27.56], [-6.99, -5.02, 26.01], [-5.91, -1.89, 24.86], [-5.93, 6.89, 23.8], [-7.19, -5.02, 22.53], [-5.89, -2.04, 21.21], [-5.89, 6.74, 20.37], [-6.82, -5.48, 18.14]], "largest_force_eV_per_A": 0.055}, "notes_on_the_results": {"warnings": ["The joined cell has rearranged, moving an atom of Bi in Bi₃Se₄ by 2.6 Å and an atom of Sr in SrTl by 1.4 Å, and another search could end elsewhere.", "The crystals have begun to react or mix, and the values include that. These atoms have lost at least half of their shortest bonds to their own crystal, and are bonded to the other: 3 Se of Bi₃Se₄ (from Bi to Tl), 3 Bi of Bi₃Se₄ (from Se to Sr) and 2 Se of Bi₃Se₄ (from Bi to Sr).", "In the joined cell, through much of the slab of Bi₃Se₄, some distances between neighbours have changed by about 1.0 Å beyond any strain, so it may no longer have the structure that is named.", "In the joined cell, through much of the slab of SrTl, some distances between neighbours have changed by about 0.4 Å beyond any strain, so it may no longer have the structure that is named.", "The comparison with measurements was made on an earlier build than this pair's runs, and wasn't repeated on theirs."]}, "run_times": ["structure search with the learned potential PET-MAD and D3 (89 atoms): 122 s on 16 vCPUs (AMD EPYC).", "r²SCAN+rVV10 relaxation of a slab in our DFT code, 3 runs (40 to 89 atoms): 22 to 181 s each on 16 vCPUs (AMD EPYC).", "r²SCAN+rVV10 single point of a slab in our DFT code, 3 runs (40 to 89 atoms): 50 to 225 s each on 16 vCPUs (AMD EPYC, Intel Xeon).", "structure search with the learned potential PET-MAD and D3 (89 atoms): 209 s on 16 vCPUs (AMD EPYC).", "r²SCAN+rVV10 single point of a slab in our DFT code, 2 runs (89 atoms): 134 to 281 s each on 16 vCPUs (AMD EPYC, Intel Xeon).", "r²SCAN+rVV10 single point of a slab in our DFT code, 3 runs (40 to 49 atoms): 82 to 100 s each on 8 vCPUs (AMD EPYC, Intel Xeon).", "r²SCAN+rVV10 relaxation of a slab in our DFT code (89 atoms): 237 s on 16 vCPUs (Intel Xeon).", "r²SCAN+rVV10 relaxation of a slab in our DFT code (40 atoms): 64 s on 8 vCPUs (Intel Xeon).", "energies of bare slabs, with their faces cut and relaxed, in the learned potential PET-MAD with D3 (40 atoms): 15 s on 4 vCPUs (Intel Xeon)."]}